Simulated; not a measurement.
{"material": "amorphous SiO₂/largely crystalline HfO₂ with an oxide layer of 75% Ta and 25% Sc", "family": "dipole layers between amorphous silica and largely crystalline hafnia", "design": {"dopant": "Sc", "codopant": "Ta", "share": 75}, "added_cations_1e14_per_cm2": {"Sc": 1.81, "Ta": 5.44}, "method": "Learned potentials made this structure. NEP89 quenched the two films, and PET-MAD relaxed them, and then, with every mass set to 25 u, melted the middle of the stack at 5000 K, held it at 3200 K for 4.5 ps, cooled it to 1400 K in 9 ps and then to 100 K, and relaxed it. r²SCAN at 500 eV (PAW, Γ point, dipole correction) then relaxed it for up to 12 steps, towards 0.12 eV/Å. Atoms tagged 0 stayed where the potentials put them, and those tagged 2 moved as one body. The undoped stacks' and crystalline oxides' values were calculated beforehand in the DFT code, with the same PAW files. A threshold shift is the vacuum step of a blank, which is the same stack with a layer of HfO₂, less this stack's.", "check_against_measurements": "This method missed its check: for six elements, differences between mean shifts were 0.32 V off, where 0.25 was allowed and predicting no change gives 0.44. That supports a large change's direction, and not its size. The other quantities are unchecked. Measured with Sc alone, in other stacks: −0.05 V for a whole film of its oxide, with fixed charge taken out (Adachi et al., ECS Transactions 11(4), 157, 2007).", "limits": "There is no silicon channel, gate metal or fixed charge, and the layer was put at the interface by hand. The potentials have no explicit long-range electrostatics. PET-MAD's energies favour large dipoles more than r²SCAN's do, so it probably exaggerates differences between layers. The slab's free faces can set its gap. The melt's height is fixed by an assumed volume for each oxide, which the added thickness mostly repeats.", "note": "This is one small glass. Its step scatters from glass to glass by 0.6 to 1.2 V, depending on the layer, so only the mean of many is a prediction. A state's shares are as the DFT code divides it among the atoms, and another division would give other shares.", "zero_of_the_shifts": "The blank only adds HfO₂ to HfO₂, which should shift nothing, yet its vacuum step lies 0.26 ± 0.05 V from that of the stack with no layer, for an unknown cause. So the zero of these shifts is unsure by about that much, and those from the blank were mostly more negative than the measured ones. This layer's mean shift is negative from the blank and positive from the stack with no layer, so the calculation doesn't show which way it moves a threshold.", "threshold_shift_of_all_cells_V": {"mean": -0.075, "standard_error": 0.071, "cells": 124, "mean_from_the_stack_with_no_layer": 0.193}, "r2SCAN": {"vacuum_step_hafnia_less_silica_eV": -1.607, "slab_gap_eV": 3.892, "highest_filled_state_shares": {"Si": 0.0, "O": 0.94, "Hf": 0.06, "Sc": 0.0, "Ta": 0.0}, "lowest_empty_state_shares": {"Si": 0.0, "O": 0.36, "Hf": 0.22, "Sc": 0.13, "Ta": 0.28}, "threshold_shift_V": 0.133, "largest_force_left_eV_per_angstrom": 0.097, "dopants": {"Sc": {"effective_coordination_number": 4.98, "oxygen_bond_angstrom": 2.066, "share_of_its_oxygens_on_Si": 0.1, "share_of_its_oxygens_on_Hf": 0.5}, "Ta": {"effective_coordination_number": 4.6, "oxygen_bond_angstrom": 1.896, "share_of_its_oxygens_on_Si": 0.32, "share_of_its_oxygens_on_Hf": 0.36}}, "Si_O_Si_bridges": 44, "oxygens_on_one_Si": 8, "O_O_bonds": 0}, "structure_from_the_learned_potentials": {"cell_angstrom": [10.5, 10.5, 30.0], "elements": "Si Si O O O O O Si O O Si O O O Si O O O Si O O Si Si O O O O Si O O O O Si O Si O Si O Si O O O O O Si O Si Si Si O O Si Si O O O O O O Si O O O O O Si O Si Si O Si O O O O Hf O Hf Hf Hf O O O O O O Hf Hf Hf O O O Hf Hf Hf O O O O O Hf O O O O Hf Hf O O Hf O Hf O O O Hf Hf O O O Hf Hf O O Hf O Hf Hf O Hf O Hf O O O O O O O O O O O O O O O Sc Sc O Ta O O O O O O O Ta O Ta O O Ta Ta O O O Ta O", "tags": "00011101010000001100100100011011000111101101111110000000010110110001011022212212211211211212211211212222111122221212121212111122212211111111222211111111111111111111111111", "positions_angstrom": [[7.484, 8.54, 6.448], [7.099, 0.85, 6.437], [1.597, 6.34, 6.106], [1.422, 10.367, 12.028], [6.152, 3.288, 12.135], [7.891, 8.38, 10.617], [4.735, 9.194, 9.115], [1.529, 8.778, 11.701], [6.748, 2.186, 5.57], [0.009, 8.391, 11.298], [2.865, 2.581, 6.573], [6.34, 3.605, 7.681], [8.898, 7.745, 6.495], [1.711, 3.65, 6.137], [1.023, 4.974, 6.748], [5.766, 0.5, 7.337], [4.091, 3.9, 13.685], [3.801, 0.184, 13.074], [5.43, 6.338, 6.212], [4.28, 2.982, 5.933], [7.941, 2.674, 10.377], [6.027, 9.98, 8.587], [9.657, 0.68, 8.267], [8.565, 10.367, 11.716], [5.428, 6.012, 7.827], [2.886, 7.628, 8.063], [1.308, 4.886, 8.35], [2.943, 3.658, 12.498], [0.789, 5.834, 10.853], [9.919, 5.189, 6.556], [6.65, 0.127, 9.925], [9.824, 5.505, 13.104], [6.574, 5.019, 8.464], [10.076, 2.051, 9.061], [5.82, 3.424, 6.14], [3.3, 3.701, 10.884], [7.106, 9.729, 11.215], [5.925, 9.471, 12.214], [0.378, 4.84, 12.081], [6.456, 7.503, 5.782], [3.145, 1.156, 10.539], [10.328, 3.396, 11.513], [7.07, 8.876, 7.996], [2.012, 7.999, 13.024], [6.442, 3.239, 10.56], [6.425, 4.776, 10.032], [9.952, 5.922, 14.666], [2.705, 0.825, 12.086], [9.289, 9.246, 10.718], [3.097, 2.569, 8.173], [2.08, 8.963, 5.977], [1.762, 10.338, 6.807], [2.645, 7.499, 6.458], [8.332, 1.097, 7.457], [2.472, 10.2, 8.251], [7.482, 9.965, 5.637], [10.321, 6.966, 8.506], [2.545, 8.607, 10.451], [4.007, 6.961, 5.769], [0.282, 5.629, 9.349], [2.301, 2.216, 12.792], [2.395, 1.121, 6.052], [9.645, 9.961, 9.317], [5.264, 2.452, 9.782], [0.201, 0.15, 7.137], [9.241, 6.435, 7.385], [7.943, 5.784, 8.077], [9.475, 3.112, 10.126], [3.154, 8.936, 8.985], [9.539, 4.587, 9.479], [3.642, 2.495, 9.75], [5.884, 4.93, 5.484], [5.605, 4.192, 22.499], [5.608, 7.692, 22.493], [8.133, 0.699, 22.693], [0.659, 7.782, 20.203], [8.13, 7.697, 22.69], [4.349, 0.692, 24.076], [5.22, 0.652, 20.37], [9.599, 4.195, 24.088], [2.879, 7.689, 22.684], [4.278, 6.031, 20.16], [9.828, 6.234, 19.821], [0.358, 0.705, 22.495], [1.533, 5.901, 20.902], [9.611, 9.282, 20.705], [4.35, 4.19, 24.082], [8.203, 9.541, 19.271], [0.677, 10.208, 17.015], [5.639, 2.444, 24.456], [2.132, 3.107, 16.025], [0.354, 4.192, 22.505], [9.599, 7.695, 24.077], [2.754, 2.499, 18.996], [7.991, 5.756, 19.304], [3.199, 2.438, 24.511], [1.316, 2.49, 20.704], [4.86, 7.813, 18.381], [0.39, 9.447, 24.439], [7.23, 4.03, 14.764], [1.767, 9.443, 22.972], [0.357, 7.691, 22.495], [2.883, 0.695, 22.686], [3.2, 9.44, 24.497], [8.213, 5.325, 17.341], [7.774, 2.388, 19.197], [5.208, 4.295, 20.461], [3.496, 4.235, 18.192], [8.449, 5.95, 24.51], [9.602, 0.696, 24.08], [5.61, 0.702, 22.497], [1.763, 2.442, 22.985], [10.329, 9.157, 18.411], [5.638, 9.443, 24.444], [4.032, 2.595, 20.565], [7.015, 5.945, 22.982], [0.324, 4.395, 20.393], [8.13, 4.196, 22.702], [7.801, 9.218, 17.239], [3.2, 5.945, 24.508], [5.491, 7.866, 20.272], [7.018, 9.447, 22.98], [10.334, 1.565, 16.531], [8.935, 3.877, 19.922], [0.403, 0.434, 20.355], [6.64, 2.422, 20.84], [4.348, 7.69, 24.072], [1.762, 5.94, 22.984], [8.452, 9.446, 24.508], [3.528, 6.457, 18.216], [0.389, 5.947, 24.456], [7.015, 2.446, 22.987], [1.495, 0.874, 18.584], [1.92, 7.377, 18.722], [6.803, 9.568, 20.846], [7.395, 7.657, 19.291], [6.735, 5.772, 20.903], [3.018, 6.297, 16.101], [6.449, 4.181, 18.835], [6.662, 0.575, 18.859], [8.451, 2.445, 24.516], [5.638, 5.944, 24.448], [0.391, 2.442, 24.459], [2.879, 4.191, 22.699], [0.815, 3.752, 18.426], [6.238, 1.215, 13.98], [9.934, 9.614, 15.471], [3.74, 4.357, 15.978], [5.642, 1.114, 17.046], [4.235, 1.275, 18.449], [0.443, 3.277, 16.627], [4.314, 9.467, 20.464], [10.072, 4.506, 15.51], [5.175, 2.894, 15.908], [7.073, 9.173, 14.47], [1.786, 4.713, 12.886], [8.689, 6.813, 15.152], [7.398, 2.466, 17.189], [5.214, 9.776, 14.026], [4.261, 8.164, 14.385], [8.382, 8.654, 15.605], [5.383, 5.417, 16.617], [0.75, 6.797, 14.968], [6.842, 4.285, 16.648], [5.881, 2.964, 13.962], [9.191, 1.018, 19.413], [2.079, 9.184, 15.985], [1.657, 9.462, 20.857], [2.446, 7.738, 14.902], [4.966, 10.364, 15.798]]}, "structure_after_r2SCAN": {"cell_angstrom": [10.5, 10.5, 30.0], "elements": "Si Si O O O O O Si O O Si O O O Si O O O Si O O Si Si O O O O Si O O O O Si O Si O Si O Si O O O O O Si O Si Si Si O O Si Si O O O O O O Si O O O O O Si O Si Si O Si O O O O Hf O Hf Hf Hf O O O O O O Hf Hf Hf O O O Hf Hf Hf O O O O O Hf O O O O Hf Hf O O Hf O Hf O O O Hf Hf O O O Hf Hf O O Hf O Hf Hf O Hf O Hf O O O O O O O O O O O O O O O Sc Sc O Ta O O O O O O O Ta O Ta O O Ta Ta O O O Ta O", "tags": "00011101010000001100100100011011000111101101111110000000010110110001011022212212211211211212211211212222111122221212121212111122212211111111222211111111111111111111111111", "positions_angstrom": [[7.484, 8.54, 6.448], [7.099, 0.85, 6.437], [1.597, 6.34, 6.106], [1.339, 10.276, 11.968], [6.122, 3.226, 12.089], [7.871, 8.302, 10.53], [4.735, 9.194, 9.115], [1.474, 8.686, 11.646], [6.748, 2.186, 5.57], [-0.028, 8.288, 11.206], [2.865, 2.581, 6.573], [6.34, 3.605, 7.681], [8.898, 7.745, 6.495], [1.711, 3.65, 6.137], [1.023, 4.974, 6.748], [5.766, 0.5, 7.337], [4.028, 3.739, 13.65], [3.711, 0.02, 12.988], [5.43, 6.338, 6.212], [4.28, 2.982, 5.933], [7.925, 2.652, 10.334], [6.027, 9.98, 8.587], [9.657, 0.68, 8.267], [8.524, 10.228, 11.735], [5.428, 6.012, 7.827], [2.886, 7.628, 8.063], [1.308, 4.886, 8.35], [2.871, 3.541, 12.479], [0.81, 5.785, 10.849], [9.919, 5.189, 6.556], [6.657, 0.098, 9.934], [9.76, 5.446, 13.036], [6.574, 5.019, 8.464], [10.076, 2.051, 9.061], [5.82, 3.424, 6.14], [3.234, 3.623, 10.876], [7.077, 9.617, 11.18], [5.856, 9.29, 12.113], [0.352, 4.788, 12.055], [6.456, 7.503, 5.782], [3.123, 1.088, 10.509], [10.315, 3.345, 11.49], [7.07, 8.876, 7.996], [1.909, 7.863, 12.953], [6.422, 3.203, 10.52], [6.41, 4.75, 10.024], [9.864, 5.791, 14.619], [2.632, 0.721, 12.028], [9.257, 9.175, 10.674], [3.097, 2.569, 8.173], [2.08, 8.963, 5.977], [1.762, 10.338, 6.807], [2.645, 7.499, 6.458], [8.332, 1.097, 7.457], [2.472, 10.2, 8.251], [7.482, 9.965, 5.637], [10.321, 6.966, 8.506], [2.54, 8.564, 10.435], [4.007, 6.961, 5.769], [0.28, 5.622, 9.346], [2.228, 2.097, 12.758], [2.395, 1.121, 6.052], [9.623, 9.966, 9.319], [5.236, 2.41, 9.761], [0.201, 0.15, 7.137], [9.241, 6.435, 7.385], [7.943, 5.784, 8.077], [9.456, 3.105, 10.107], [3.154, 8.936, 8.985], [9.528, 4.59, 9.484], [3.616, 2.444, 9.741], [5.884, 4.93, 5.484], [5.495, 4.024, 22.361], [5.497, 7.524, 22.355], [8.023, 0.531, 22.556], [0.586, 7.601, 20.043], [8.02, 7.529, 22.552], [4.238, 0.524, 23.939], [5.134, 0.49, 20.238], [9.488, 4.027, 23.951], [2.768, 7.521, 22.546], [4.205, 5.867, 20.016], [9.748, 6.06, 19.688], [0.248, 0.537, 22.357], [1.448, 5.728, 20.762], [9.545, 9.098, 20.535], [4.24, 4.022, 23.944], [8.122, 9.376, 19.135], [0.598, 10.03, 16.863], [5.528, 2.276, 24.318], [2.071, 2.847, 15.979], [0.244, 4.024, 22.368], [9.488, 7.527, 23.94], [2.672, 2.315, 18.86], [7.914, 5.594, 19.191], [3.089, 2.27, 24.373], [1.236, 2.317, 20.573], [4.768, 7.668, 18.255], [0.28, 9.279, 24.302], [7.176, 3.871, 14.698], [1.657, 9.275, 22.834], [0.246, 7.523, 22.357], [2.772, 0.527, 22.548], [3.09, 9.272, 24.36], [8.138, 5.176, 17.238], [7.706, 2.212, 19.086], [5.116, 4.118, 20.325], [3.395, 4.061, 18.093], [8.339, 5.782, 24.372], [9.492, 0.528, 23.942], [5.499, 0.534, 22.359], [1.653, 2.274, 22.847], [10.249, 8.974, 18.238], [5.528, 9.275, 24.306], [3.937, 2.424, 20.442], [6.904, 5.777, 22.844], [0.236, 4.226, 20.254], [8.02, 4.028, 22.564], [7.727, 9.082, 17.105], [3.09, 5.777, 24.37], [5.406, 7.701, 20.13], [6.907, 9.279, 22.843], [10.206, 1.374, 16.425], [8.843, 3.713, 19.817], [0.335, 0.268, 20.217], [6.547, 2.257, 20.712], [4.237, 7.522, 23.934], [1.652, 5.772, 22.846], [8.341, 9.278, 24.37], [3.465, 6.286, 18.078], [0.279, 5.779, 24.318], [6.904, 2.278, 22.849], [1.418, 0.692, 18.445], [1.836, 7.185, 18.557], [6.72, 9.409, 20.711], [7.315, 7.489, 19.168], [6.637, 5.6, 20.769], [2.942, 6.098, 15.973], [6.366, 3.994, 18.715], [6.592, 0.412, 18.735], [8.341, 2.277, 24.378], [5.528, 5.776, 24.311], [0.28, 2.274, 24.321], [2.769, 4.023, 22.562], [0.714, 3.566, 18.296], [6.139, 1.061, 13.85], [9.88, 9.449, 15.304], [3.647, 4.148, 15.903], [5.6, 0.935, 16.927], [4.181, 1.125, 18.316], [0.355, 3.073, 16.503], [4.235, 9.309, 20.341], [10.021, 4.356, 15.408], [5.124, 2.73, 15.833], [7.006, 9.04, 14.358], [1.735, 4.608, 12.898], [8.575, 6.648, 15.09], [7.364, 2.31, 17.086], [5.13, 9.599, 13.916], [4.189, 7.987, 14.265], [8.32, 8.511, 15.478], [5.274, 5.235, 16.576], [0.642, 6.69, 14.94], [6.759, 4.129, 16.571], [5.827, 2.817, 13.886], [9.116, 0.847, 19.313], [2.047, 9.016, 15.897], [1.566, 9.282, 20.713], [2.372, 7.566, 14.812], [4.891, 10.193, 15.682]]}, "run_times": ["melt and quench of 2 cells with the learned potential PET-MAD, 64 runs (170 atoms): 2,195 to 5,505 s each on 4 vCPUs (AMD EPYC, Intel Xeon).", "r²SCAN relaxation, 126 runs (170 atoms): 146 to 971 s each on 16 vCPUs (AMD EPYC, Intel Xeon).", "HSE06 single point, 4 runs (170 atoms): 446 to 531 s each on 16 vCPUs (AMD EPYC)."]}